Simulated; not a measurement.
{"formula": "Li4MnFeO6", "space_group": "C2", "property": "magnetic ordering temperature, exchange couplings and magnons", "method": {"name": "r²SCAN linear response, with a classical Monte Carlo", "program": "The DFT code and UppASD 6.0.2"}, "notes": ["The spins are turned slightly, with all the electrons free to relax, and the energy is mapped on E = −Σ J e·e over pairs of unit vectors, so a positive J favours parallel spins.", "The magnons are from linear spin-wave theory without anisotropy.", "The response leaves out the U with which the crystal was relaxed.", "The Curie–Weiss temperature is much rougher than an ordering temperature, and can have the wrong sign where couplings compete.", "A coupling's neighbours are the number of such pairs that an atom of its first site has, on average.", "An element's sites are numbered as they come in the structure.", "The remaining notes are on the crystal's structure and ground state.", "In our tests on oxides, the gap in r²SCAN with a U missed measured ones by 0.5 eV on average, and was about as often too wide as too narrow.", "r²SCAN+U can choose the wrong magnetic order, or give one to a crystal that really has none."], "structure": {"cell": {"a": 4.91, "b": 8.67, "c": 4.98, "beta": 108.28}, "sites": [["Li", "2a", 0, 0, 0], ["Li", "2a", 0, 0.3187, 0], ["Li", "2a", 0, 0.65, 0], ["Li", "2b", 0, 0.1577, 0.5], ["Mn", "2b", 0, 0.4963, 0.5], ["Fe", "2b", 0, 0.829, 0.5], ["O", "4c", 0.2229, 0.653, 0.7288], ["O", "4c", 0.2372, 0.4822, 0.2676], ["O", "4c", 0.243, 0.8385, 0.2814]], "relaxed_in": "r²SCAN+U (U = 1.7 eV on Mn and 2.5 eV on Fe)", "starting_structure": "a calculated one from the Open Quantum Materials Database"}, "values": {"neel_temperature_K": 121, "mean_field_temperature_K": 240, "curie_weiss_temperature_K": -78, "model_keeps_the_order": true, "magnon_bandwidth_meV": 50, "fastest_magnon_speed_km_per_s": 9.4, "slowest_magnon_speed_km_per_s": 3.4, "mean_spins_with_what_they_induce_μB": {"Mn": 2.93, "Fe": 3.97}, "chief_couplings": [{"pair": "Mn–Fe", "distance_Å": 2.85, "neighbours": 2, "spins": "opposed", "J_meV": -19.2}, {"pair": "Mn–Fe", "distance_Å": 2.88, "neighbours": 1, "spins": "parallel", "J_meV": 21.9}, {"pair": "Mn–Fe", "distance_Å": 5.69, "neighbours": 2, "spins": "parallel", "J_meV": -0.8}, {"pair": "Mn–Mn", "distance_Å": 4.98, "neighbours": 4, "spins": "opposed", "J_meV": 0.6}, {"pair": "Mn–Mn", "distance_Å": 4.98, "neighbours": 2, "spins": "opposed", "J_meV": -0.1}, {"pair": "Fe–Fe", "distance_Å": 4.98, "neighbours": 4, "spins": "opposed", "J_meV": -1.2}, {"pair": "Fe–Fe", "distance_Å": 4.98, "neighbours": 2, "spins": "opposed", "J_meV": -0.1}]}, "ground_state": {"method": "r²SCAN+U", "program": "dft", "energy_above_hull_meV_per_atom": 10, "magnetic_order": "antiferromagnetic"}, "notes_on_the_results": {"notes": ["In this calculation it is an insulator. The moment on O1 (0.14 μB) counts as induced, and not as a spin. Induced moments are by Hirshfeld's partitioning.", "All of one atom's couplings add up to: Mn +56.7, Fe +67.0 meV. In such a sum each counts as positive where it favours this order. The model fades them out between 7 and 14 Å, and each sum is of the faded ones, though the chief couplings are given whole. In the model, parallel spins lie 41 meV per spin above this order, with the structure held.", "In the model this order is stable against every small turn, so no spiral, canting or other order lies lower.", "The response is on a k-mesh of 150 points, with a smearing of 0.05 eV.", "With the same couplings, quantum spins that all had one S would have mean-field and Curie–Weiss temperatures (S + 1)/S times as large as these classical ones. But the model's moments differ in size, and if the real spins do too, no such factor holds.", "For Cr, Mn, Fe and Ni, r²SCAN's couplings are usually too strong (judging by Alaei et al., arXiv:2504.15764). Classical spins order too low, which partly hides that in the temperature."]}, "run_times": {"this_property": ["r²SCAN single point (24 atoms, 75 k-points, spin-polarised, light settings): 22 s on 16 vCPUs (Intel Xeon).", "r²SCAN single point with exchange couplings (24 atoms, 150 k-points, spin-polarised): 4.0 min on 16 vCPUs (Intel Xeon).", "UppASD, classical Heisenberg Monte Carlo temperature scan with the model's ground state and spin waves (4 spins and 446 couplings per cell, supercells of some thousands of spins): 2.7 min on 2 vCPUs (AMD EPYC).", "Together these used 75 vCPU-minutes."]}}